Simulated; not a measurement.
{"formula": "HgBeS2", "space_group": "Pna2_1", "property": "Seebeck coefficient against doping and temperature", "of": {"carriers": "holes"}, "method": {"name": "Boltzmann equation at a constant relaxation time, on r²SCAN's bands with spin–orbit coupling", "program": "The DFT code and BoltzTraP2 26.3.1", "known_error": "In our only tests with gaps over 1 eV in r²SCAN, on three oxides and TiCoSb, whose gaps reach 2.2 eV, it fell short of all 14 measured coefficients, typically by a third."}, "notes": ["BoltzTraP2 interpolated the bands from 124 k-points that symmetry leaves distinct, and misses further points near the edges by about 2 meV.", "Each mass is that of one parabolic band with as many holes and the same conductivity or Seebeck coefficient.", "The values without an axis are for grains of all orientations side by side.", "While one sign of carrier conducts, the coefficient depends on how the relaxation time changes with energy, and not on its length. The second set of values has scattering in proportion to the density of states, which in doped crystals missed measurements by more, nearly always falling short, and sometimes had the wrong sign.", "Doping only moves the Fermi level in the static crystal's bands, which is crude at 10²¹ per cm³. Phonon drag and polarons are left out, and whether the crystal can be so doped or so heated isn't calculated.", "The remaining notes are on the crystal's structure and ground state.", "The gap in r²SCAN is typically 20 to 30% too narrow, by our tests."], "caution": "Some of these results are doubtful; see the notes after them.", "values": {"net_doping_per_cm3": [1e+18, 1e+19, 1e+20, 1e+21], "seebeck_coefficient_microvolt_per_K": {"300 K": [539, 345, 172, 68], "600 K": [660, 462, 272, 120], "900 K": [726, 528, 333, 157]}, "seebeck_coefficient_with_scattering_by_density_of_states_microvolt_per_K": {"300 K": [454, 262, 104, 16], "600 K": [569, 372, 186, 47], "900 K": [636, 438, 244, 79]}, "seebeck_coefficient_by_axis_microvolt_per_K": {"a": {"300 K": [513, 319, 153, 55], "600 K": [636, 439, 251, 109], "900 K": [709, 511, 317, 149]}, "b": {"300 K": [570, 373, 184, 64], "600 K": [666, 468, 274, 115], "900 K": [725, 527, 331, 154]}, "c": {"300 K": [562, 366, 191, 84], "600 K": [690, 492, 301, 136], "900 K": [749, 551, 355, 170]}}, "conductivity_over_relaxation_time_1e18_per_ohm_m_s": {"300 K": [0.027, 0.26, 2.5, 20], "600 K": [0.023, 0.22, 2.2, 18], "900 K": [0.019, 0.19, 1.9, 16]}, "conductivity_over_relaxation_time_by_axis_1e18_per_ohm_m_s": {"a": {"300 K": [0.04, 0.39, 3.3, 20], "600 K": [0.028, 0.28, 2.6, 19], "900 K": [0.021, 0.21, 2.1, 16]}, "b": {"300 K": [0.022, 0.23, 2.4, 20], "600 K": [0.022, 0.22, 2.2, 18], "900 K": [0.019, 0.19, 1.8, 16]}, "c": {"300 K": [0.017, 0.17, 1.7, 19], "600 K": [0.018, 0.18, 1.8, 18], "900 K": [0.017, 0.17, 1.7, 16]}}, "fermi_level_below_the_valence_band_top_eV": {"300 K": [-0.09, -0.03, 0.04, 0.19], "600 K": [-0.26, -0.14, -0.01, 0.17], "900 K": [-0.45, -0.27, -0.09, 0.13]}, "conductivity_mass_in_electron_masses": {"300 K": [1.1, 1.1, 1.1, 1.4], "600 K": [1.3, 1.3, 1.3, 1.5], "900 K": [1.5, 1.5, 1.5, 1.7]}, "seebeck_mass_in_electron_masses": {"300 K": [1.4, 1.5, 1.6, 2.3], "600 K": [1.8, 1.8, 1.9, 2.3], "900 K": [2.0, 2.0, 2.1, 2.2]}, "highest_power_factor_over_relaxation_time_1e10_W_per_m_K2_s": {"300 K": 9.1, "600 K": 27, "900 K": 40}, "doping_at_that_power_factor_per_cm3": {"300 K": 1e+21, "600 K": 9e+20, "900 K": 1e+21}, "seebeck_coefficient_at_that_power_factor_microvolt_per_K": {"300 K": 68, "600 K": 124, "900 K": 157}, "with_a_coefficient_of_at_least_100_microvolt_per_K": {"highest_power_factor_over_relaxation_time_1e10_W_per_m_K2_s": {"300 K": 8.1}, "doping_at_that_power_factor_per_cm3": {"300 K": 3e+20}, "seebeck_coefficient_at_that_power_factor_microvolt_per_K": {"300 K": 102}}, "gap_of_these_bands_eV": 1.97}, "structure": {"cell": {"a": 6.446, "b": 7.65, "c": 6.249}, "sites": [["Hg", "4a", 0.0867, 0.1249, 0], ["Be", "4a", 0.0701, 0.6254, 0.0065], ["S", "4a", 0.0507, 0.5936, 0.6683], ["S", "4a", 0.1122, 0.1553, 0.5956]], "relaxed_in": "r²SCAN", "starting_structure": "a calculated one from the Alexandria database"}, "ground_state": {"method": "r²SCAN", "program": "dft", "energy_above_hull_meV_per_atom": 44, "magnetic_order": "none"}, "notes_on_the_results": {"notes": ["The bands have a gap of 1.97 eV, against a gap of 1.97 eV without spin–orbit coupling.", "Within 0.3 eV of their top, the valence bands have maxima at Γ (one valley), at Γ (one valley, 0.04 eV lower), at Γ (one valley, 0.16 eV lower) and at a point near k = (0.27, 0.5, 0) (2 valleys, 0.30 eV lower). Here k is in the reciprocal axes of the conventional cell. Valleys with a barrier of under 15 meV between them count as one.", "The highest power factor is sought among the dopings of 10¹⁷ to 10²¹ per cm³ that give the coefficient the carriers' own sign, and leave the Fermi level within 0.5 eV of the gap. At 300 and 900 K it is still rising at one of those limits. At 300 K its coefficient is under 100 μV/K in size, so the carriers' own conduction of heat would leave a poor thermoelectric."]}, "run_times": {"this_property": ["r²SCAN+SOC single point with band energies, 3 runs (16 atoms, 36 k-points): from 27 s (bands at 36 k-points) to 43 s (bands at 82 k-points) on 16 vCPUs, summing to 1.7 min.", "BoltzTraP2, band interpolation and Boltzmann transport (16 atoms, 24 bands, 124 irreducible k-points): 7 s on 4 vCPUs (AMD EPYC).", "BoltzTraP2, band interpolation and search for valleys (16 atoms, 24 bands, 124 irreducible k-points): 3 s on 4 vCPUs (AMD EPYC).", "Together these used 28 vCPU-minutes."]}}